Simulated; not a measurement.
{"material": "Hf0.5Zr0.5O2 with Gd on 12.5% of the cation sites, Ti on 6.25% of the cation sites and compensating vacancies on 3.12% of the O sites, stress-free", "wanted": "its permittivity, stiffness and piezoelectric constants", "series": ["Hf0.5Zr0.5O2 with 4 X on cation sites, 2 Ti on cation sites and 2 anion vacancies, in a cell of 32 formula units, stress-free: the element X changes", "Hf0.5Zr0.5O2 with 4 Gd on cation sites, 2 X on cation sites and 2 anion vacancies, in a cell of 32 formula units, stress-free: the element X changes", "Hf0.5Zr0.5O2 with 2n Gd on cation sites, n Ti on cation sites and n anion vacancies, in a cell of 32 formula units, stress-free: the number n changes", "Fluorite oxides with 4 Gd on cation sites, 2 Ti on cation sites and 2 anion vacancies, in a cell of 32 formula units, stress-free: the host changes"], "method": "Plane-wave PAW DFT in our DFT code, at 0 K, in a neutral periodic cell of 32 formula units, Hf13Zr13Gd4Ti2O62, with a smooth cutoff centred at 570 eV (510 in HSE06). Structures were searched with the learned potential PET-MAD, and relaxed on the forces of r²SCAN+rVV10. The cations are in one fixed quasi-random arrangement. Vacancies and guest anions are on the lowest sites that a search of each stress-free phase found. The search for the tetragonal phase leans against forms in which Hf and Zr lose their eighth bond, so such a form can lie lower. The cell's edges are relaxed and its angles held, but for the monoclinic one. The 4f shell of Gd is held in the core. Values in r²SCAN, PBEsol, LDA and HSE06 are each relaxed again in that functional, on its own lattice. Gaps are between the last filled and the first empty level on four k-points that include Γ, after a search for lower electronic states. Optical permittivities and Born charges are by perturbation theory, on k-points that our DFT code refines. The ions' harmonic response, the stiffness and the Berry phases are by finite differences on the k-point (¼, ¼, ¼), and in HSE06 on those four points.", "definitions": "Permittivities are relative and at fixed strain, stiffnesses are at fixed field, and piezoelectric constants are the proper ones. All are those of one domain, with no part from moving walls, hopping defects or a change of phase. Axes 1, 2 and 3 are x, y and z, which lie along or near each cell's a, b and c. In the polar phase a is the long axis, and c points along the polarisation as counted from the fluorite structure. The tetragonal phase has a cell like the fluorite's, and its fourfold axis is that of its largest shift, which is usually a. d33f is along c, with the plane across it clamped. A mean is a third of the trace. The effective polar frequency is that at which one vibration with all the Born charges' strength would give the ions' part of the permittivity. The shifts are means along axis 3, for a field or a strain along it, and linearity is tested only there. Coordinations are Hoppe's effective ones.", "known_errors": ["Mean errors of r²SCAN+rVV10 against measurements at room temperature, with marks that were set beforehand: monoclinic and polar fluorites' static permittivity, 17% on 4 values (mark 25%); bulk yttria-stabilised zirconia's static permittivity, 21% on 4 values (mark 20%) and 44% on 1 change with doping, which misses; doped tetragonal and cubic films' static permittivity, 41% on 6 values (mark 25%), which misses; yttria-stabilised zirconia's optical permittivity, 9% on 1 value (mark 10%).", "For HfO2 and its alloys alone, the sizes were off by these amounts: static permittivity −31 to +145% (8 values).", "For ZrO2 and its alloys alone, the sizes were off by these amounts: static permittivity −11 to +27% (6 values); optical permittivity +9% (1 value).", "Laboratories differ by up to about half on these permittivities. Stiffnesses, piezoelectric constants, strained films and uncompensated vacancies weren't checked against measurements.", "Against denser k-meshes, in one or two doped cells, the semilocal permittivities, stiffnesses and e33 moved by 0.2% at most, and the shears' e by under 2%, but the one k-point splits tetragonal HfO2's two equal principal values by up to 6%.", "In 16 polar cells VASP, along our DFT code's patterns of shifts, differed on average by 2.9% in the ions' part of ε33, 3.7% in e33 and 0.6% in C33.", "In 3 doped hafnias, the standard deviation between two or three quasi-random arrangements was 0 to 2% in the monoclinic phase's mean static permittivity, 1 to 5% in the polar one's, 18 to 39% in the tetragonal one's and 7 to 43% in e33.", "In 5 doped zirconias, the standard deviation between two or three quasi-random arrangements was 0 to 1% in the monoclinic phase's mean static permittivity, 1 to 10% in the polar one's, 2 to 7% in the tetragonal one's and 3 to 32% in e33."], "doubts": ["Some of these results are doubtful; see the notes after them."], "phases": {"polar orthorhombic (Pca2₁)": {"mean_static_permittivity": {"r²SCAN+rVV10": 24.7, "r²SCAN": 25.5, "PBEsol": 26.2, "LDA": 24.9, "HSE06": 24.8}, "static_permittivity_11_22_33": {"r²SCAN+rVV10": [21.4, 25.5, 27.1], "r²SCAN": [22.0, 26.6, 27.8], "PBEsol": [22.5, 27.6, 28.5], "LDA": [21.5, 25.9, 27.3], "HSE06": [21.3, 25.7, 27.3]}, "mean_optical_permittivity": {"r²SCAN+rVV10": 4.87, "r²SCAN": 4.84, "PBEsol": 5.29, "LDA": 5.3, "HSE06": 4.51}, "e33_C_per_m2": {"r²SCAN+rVV10": -0.73, "r²SCAN": -0.63, "PBEsol": -0.66, "LDA": -0.79, "HSE06": -0.59}, "e31_C_per_m2": {"r²SCAN+rVV10": -0.65, "r²SCAN": -0.8, "PBEsol": -0.54, "LDA": -0.32, "HSE06": -0.84}, "e32_C_per_m2": {"r²SCAN+rVV10": -0.65, "r²SCAN": -0.62, "PBEsol": -0.58, "LDA": -0.58, "HSE06": -0.55}, "e15_C_per_m2": {"r²SCAN+rVV10": 0.03, "r²SCAN": 0.01, "PBEsol": 0.05, "LDA": 0.08, "HSE06": 0.02}, "e24_C_per_m2": {"r²SCAN+rVV10": 0.7, "r²SCAN": 0.71, "PBEsol": 0.74, "LDA": 0.76, "HSE06": 0.65}, "d33_pm_per_V": {"r²SCAN+rVV10": -1.3, "r²SCAN": -0.9, "PBEsol": -1.3, "LDA": -1.7, "HSE06": -0.8}, "d31_pm_per_V": {"r²SCAN+rVV10": -1.1, "r²SCAN": -1.8, "PBEsol": -0.8, "LDA": 0.0, "HSE06": -2.0}, "d32_pm_per_V": {"r²SCAN+rVV10": -0.8, "r²SCAN": -0.7, "PBEsol": -0.8, "LDA": -0.9, "HSE06": -0.5}, "d15_pm_per_V": {"r²SCAN+rVV10": 0.4, "r²SCAN": 0.2, "PBEsol": 0.8, "LDA": 1.1, "HSE06": 0.4}, "d24_pm_per_V": {"r²SCAN+rVV10": 9.7, "r²SCAN": 10.0, "PBEsol": 10.7, "LDA": 10.6, "HSE06": 8.8}, "d33f_pm_per_V": {"r²SCAN+rVV10": -1.91, "r²SCAN": -1.66, "PBEsol": -1.81, "LDA": -2.05, "HSE06": -1.52}, "C11_C22_C33_GPa": {"r²SCAN+rVV10": [349, 386, 382], "r²SCAN": [339, 382, 382], "PBEsol": [337, 371, 368], "LDA": [355, 394, 385], "HSE06": [341, 387, 389]}, "C23_C13_C12_GPa": {"r²SCAN+rVV10": [130, 112, 143], "r²SCAN": [127, 107, 136], "PBEsol": [127, 110, 139], "LDA": [137, 121, 153], "HSE06": [126, 104, 133]}, "C44_C55_C66_GPa": {"r²SCAN+rVV10": [74, 66, 85], "r²SCAN": [73, 64, 84], "PBEsol": [70, 63, 82], "LDA": [74, 66, 84], "HSE06": [75, 64, 85]}, "Hill_bulk_and_shear_moduli_GPa": {"r²SCAN+rVV10": [209, 91], "r²SCAN": [204, 89], "PBEsol": [203, 87], "LDA": [217, 89], "HSE06": [204, 91]}, "gap_eV": {"r²SCAN+rVV10": 3.38, "r²SCAN": 3.38, "PBEsol": 3.01, "LDA": 3.02, "HSE06": 4.68}, "lattice_constants_A": {"r²SCAN+rVV10": [5.223, 5.099, 5.105], "r²SCAN": [5.239, 5.111, 5.119], "PBEsol": [5.214, 5.091, 5.097], "LDA": [5.165, 5.053, 5.055], "HSE06": [5.232, 5.104, 5.111]}, "what_explains_them_in_r²SCAN+rVV10": {"volume_per_cation_site_A3": 33.99, "density_g_per_cm3": 7.974, "by_element": {"Gd": {"coordination": 7.0, "bond_A": 2.32, "bader_charge_e": 2.21, "mean_born_charge_e": 4.08, "shift_against_O_pm_per_MV_per_cm": 1.07, "shift_against_O_pm_per_percent_of_strain": -1.43}, "Hf": {"coordination": 6.6, "bond_A": 2.129, "bader_charge_e": 2.72, "mean_born_charge_e": 5.23, "shift_against_O_pm_per_MV_per_cm": 0.85, "shift_against_O_pm_per_percent_of_strain": -0.55}, "Zr": {"coordination": 6.5, "bond_A": 2.142, "bader_charge_e": 2.68, "mean_born_charge_e": 5.28, "shift_against_O_pm_per_MV_per_cm": 0.96, "shift_against_O_pm_per_percent_of_strain": -0.49}, "Ti": {"coordination": 5.4, "bond_A": 1.957, "bader_charge_e": 2.33, "mean_born_charge_e": 4.87, "shift_against_O_pm_per_MV_per_cm": 0.89, "shift_against_O_pm_per_percent_of_strain": -0.75}, "O": {"coordination": 3.3, "bond_A": 2.132, "bader_charge_e": -1.35, "mean_born_charge_e": -2.63}}, "largest_shear_stress_that_the_held_shape_leaves_GPa": 0.6, "anions'_mean_polar_shift_A": 0.215, "vacancies'_and_guest_anions'_sites": [{"what": "anion vacancy", "bonded_sites": ["Ti", "Ti", "Zr"], "nearest_dopant_A": 2.0, "nearest_vacancy_A": 4.8}, {"what": "anion vacancy", "bonded_sites": ["Hf", "Hf", "Zr"], "nearest_dopant_A": 3.6, "nearest_vacancy_A": 4.8}], "effective_polar_frequency_per_cm": 288, "ions'_part_of_the_permittivity_33": {"linear": 22.3, "between fields of ±1 MV/cm": 22.4}, "with_the_ions_clamped": {"e33_C_per_m2": 0.46, "C33_GPa": 433}, "ions'_part_of_e33_C_per_m2": {"linear": -1.19, "between strains of ±0.5%": -1.19}}}, "tetragonal (P4₂/nmc)": {"mean_static_permittivity": {"r²SCAN+rVV10": 33.2, "r²SCAN": 32.6, "PBEsol": 34.0, "LDA": 42.2, "HSE06": 29.9}, "static_permittivity's_principal_values": {"r²SCAN+rVV10": [21.7, 38.1, 39.8], "r²SCAN": [21.6, 34.2, 41.9], "PBEsol": [22.9, 36.7, 42.3], "LDA": [23.2, 36.0, 67.2], "HSE06": [21.3, 32.2, 36.1]}, "mean_optical_permittivity": {"r²SCAN+rVV10": 4.84, "r²SCAN": 4.8, "PBEsol": 5.26, "LDA": 5.3, "HSE06": 4.47}, "Hill_bulk_and_shear_moduli_GPa": {"r²SCAN+rVV10": [159, 51]}, "gap_eV": {"r²SCAN+rVV10": 3.81, "r²SCAN": 3.82, "PBEsol": 3.38, "LDA": 3.39, "HSE06": 5.19}, "lattice_constants_A": {"r²SCAN+rVV10": [5.124, 5.187, 5.103], "r²SCAN": [5.137, 5.218, 5.118], "PBEsol": [5.114, 5.177, 5.096], "LDA": [5.072, 5.112, 5.052], "HSE06": [5.13, 5.215, 5.113]}, "share_of_Hf_and_Zr_with_eight_bonds_of_those_that_vacancies_allow": {"r²SCAN+rVV10": 0.67, "r²SCAN": 0.62, "PBEsol": 0.62, "LDA": 0.72, "HSE06": 0.46}, "what_explains_them_in_r²SCAN+rVV10": {"volume_per_cation_site_A3": 33.9, "density_g_per_cm3": 7.994, "by_element": {"Gd": {"coordination": 7.4, "bond_A": 2.337, "bader_charge_e": 2.21, "mean_born_charge_e": 4.04, "shift_against_O_pm_per_MV_per_cm": 1.1}, "Hf": {"coordination": 6.8, "bond_A": 2.141, "bader_charge_e": 2.73, "mean_born_charge_e": 5.26, "shift_against_O_pm_per_MV_per_cm": 1.46}, "Zr": {"coordination": 6.5, "bond_A": 2.143, "bader_charge_e": 2.69, "mean_born_charge_e": 5.37, "shift_against_O_pm_per_MV_per_cm": 1.49}, "Ti": {"coordination": 4.6, "bond_A": 1.909, "bader_charge_e": 2.3, "mean_born_charge_e": 4.61, "shift_against_O_pm_per_MV_per_cm": 1.39}, "O": {"coordination": 3.3, "bond_A": 2.138, "bader_charge_e": -1.35, "mean_born_charge_e": -2.64}}, "largest_shear_stress_that_the_held_shape_leaves_GPa": 1.3, "anions'_mean_tetragonal_shift_along_a_b_c_A": [0.07, 0.21, 0.03], "vacancies'_and_guest_anions'_sites": [{"what": "anion vacancy", "bonded_sites": ["Hf", "Ti", "Zr", "Zr"], "nearest_dopant_A": 2.1, "nearest_vacancy_A": 5.3}, {"what": "anion vacancy", "bonded_sites": ["Gd", "Hf", "Hf", "Hf"], "nearest_dopant_A": 2.1, "nearest_vacancy_A": 5.3}], "effective_polar_frequency_per_cm": 241, "ions'_part_of_the_permittivity_33": {"linear": 34.5, "between fields of ±1 MV/cm": 34.7}}}, "monoclinic (P2₁/c)": {"mean_static_permittivity": {"r²SCAN+rVV10": 19.9, "r²SCAN": 21.6, "PBEsol": 20.7, "LDA": 19.2, "HSE06": 19.3}, "static_permittivity's_principal_values": {"r²SCAN+rVV10": [15.9, 20.3, 23.6], "r²SCAN": [16.2, 20.9, 27.7], "PBEsol": [16.5, 21.1, 24.4], "LDA": [15.7, 19.9, 22.0], "HSE06": [16.1, 20.2, 21.7]}, "mean_optical_permittivity": {"r²SCAN+rVV10": 4.71, "r²SCAN": 4.66, "PBEsol": 5.08, "LDA": 5.11, "HSE06": 4.32}, "Hill_bulk_and_shear_moduli_GPa": {"r²SCAN+rVV10": [151, 85]}, "gap_eV": {"r²SCAN+rVV10": 3.35, "r²SCAN": 3.32, "PBEsol": 2.96, "LDA": 2.97, "HSE06": 4.66}, "lattice_constants_A": {"r²SCAN+rVV10": [5.268, 5.156, 5.237], "r²SCAN": [5.315, 5.185, 5.236], "PBEsol": [5.283, 5.163, 5.224], "LDA": [5.22, 5.114, 5.187], "HSE06": [5.337, 5.198, 5.209]}, "what_explains_them_in_r²SCAN+rVV10": {"angles_deg": [90.0, 90.0, 99.0], "volume_per_cation_site_A3": 35.12, "density_g_per_cm3": 7.717, "by_element": {"Gd": {"coordination": 6.4, "bond_A": 2.285, "bader_charge_e": 2.2, "mean_born_charge_e": 4.04, "shift_against_O_pm_per_MV_per_cm": 0.58}, "Hf": {"coordination": 6.5, "bond_A": 2.12, "bader_charge_e": 2.71, "mean_born_charge_e": 5.13, "shift_against_O_pm_per_MV_per_cm": 0.59}, "Zr": {"coordination": 6.6, "bond_A": 2.142, "bader_charge_e": 2.68, "mean_born_charge_e": 5.21, "shift_against_O_pm_per_MV_per_cm": 0.59}, "Ti": {"coordination": 5.3, "bond_A": 1.955, "bader_charge_e": 2.32, "mean_born_charge_e": 4.86, "shift_against_O_pm_per_MV_per_cm": 0.82}, "O": {"coordination": 3.3, "bond_A": 2.126, "bader_charge_e": -1.35, "mean_born_charge_e": -2.59}}, "largest_shear_stress_that_the_held_shape_leaves_GPa": 1.4, "vacancies'_and_guest_anions'_sites": [{"what": "anion vacancy", "bonded_sites": ["Gd", "Hf", "Ti"], "nearest_dopant_A": 2.1, "nearest_vacancy_A": 2.6}, {"what": "anion vacancy", "bonded_sites": ["Gd", "Hf", "Ti"], "nearest_dopant_A": 2.1, "nearest_vacancy_A": 2.6}], "effective_polar_frequency_per_cm": 323, "ions'_part_of_the_permittivity_33": {"linear": 15.9, "between fields of ±1 MV/cm": 15.9}}}}, "changes": {"from": "Hf0.5Zr0.5O2, stress-free", "the polar phase's mean static permittivity": {"r²SCAN+rVV10": 1.8, "r²SCAN": 1.9, "PBEsol": 2.0, "LDA": 2.2, "HSE06": 2.1, "methods_agree_on_the_sign": "yes"}, "the polar phase's e33, in C/m²": {"r²SCAN+rVV10": 0.79, "r²SCAN": 0.74, "PBEsol": 0.78, "LDA": 0.82, "HSE06": 0.76, "methods_agree_on_the_sign": "yes"}, "the polar phase's d33 with its plane clamped, in pm/V": {"r²SCAN+rVV10": 1.97, "r²SCAN": 1.82, "PBEsol": 2.01, "LDA": 2.11, "HSE06": 1.8, "methods_agree_on_the_sign": "yes"}, "the tetragonal phase's mean static permittivity": {"r²SCAN+rVV10": -27.0, "r²SCAN": -44.7, "PBEsol": -29.4, "LDA": -4.0, "HSE06": -33.0, "methods_agree_on_the_sign": "yes"}, "the monoclinic phase's mean static permittivity": {"r²SCAN+rVV10": 1.4, "r²SCAN": 2.8, "PBEsol": 1.3, "LDA": 0.7, "HSE06": 1.2, "methods_agree_on_the_sign": "yes"}}, "r²SCAN+rVV10_structure_of_the_polar_phase": {"cell_A": [[10.446, 0.0, 0.0], [0.0, 10.199, 0.0], [0.0, 0.0, 10.21]], "fractional_positions": {"Gd": "0.9964 0.9998 0.9999; 0.4967 0.5035 0.4959; 0.5066 0.2541 0.2490; 0.2580 0.5025 0.7480", "Hf": "0.9829 0.9923 0.4993; 0.9934 0.7547 0.2626; 0.9843 0.4840 0.5128; 0.0205 0.2493 0.7475; 0.7341 0.7537 0.5124; 0.7322 0.2514 0.5005; 0.5192 0.7587 0.2453; 0.4848 0.4948 0.0022; 0.5133 0.2646 0.7505; 0.2648 0.9854 0.2487; 0.2466 0.7638 0.9928; 0.2297 0.7575 0.4927; 0.2357 0.2662 0.0016", "Zr": "0.0117 0.7658 0.7520; 0.9767 0.4859 0.9882; 0.0164 0.2595 0.2527; 0.7624 0.9932 0.7482; 0.7634 0.9936 0.2510; 0.7578 0.7528 0.0092; 0.7663 0.4860 0.2628; 0.7308 0.2607 0.0007; 0.4873 0.9907 0.9932; 0.4872 0.9915 0.4977; 0.2670 0.9960 0.7437; 0.2615 0.4941 0.2519; 0.2385 0.2589 0.4990", "Ti": "0.7684 0.4658 0.7439; 0.5053 0.7693 0.7451", "O": "0.8650 0.8552 0.8725; 0.8819 0.8511 0.6228; 0.8615 0.8561 0.3786; 0.8816 0.8622 0.1312; 0.8247 0.5973 0.8728; 0.8240 0.5856 0.6091; 0.9156 0.6027 0.3670; 0.8880 0.6232 0.1203; 0.8712 0.3532 0.8683; 0.8809 0.3498 0.6302; 0.8709 0.3546 0.3809; 0.8760 0.3647 0.1250; 0.9315 0.0869 0.8052; 0.8168 0.0854 0.5688; 0.9353 0.0911 0.3236; 0.8136 0.1039 0.0810; 0.6169 0.8584 0.8681; 0.6334 0.8995 0.6211; 0.6156 0.8798 0.3764; 0.6361 0.8963 0.1203; 0.5898 0.6620 0.6260; 0.6675 0.6434 0.3525; 0.5969 0.6514 0.0774; 0.6209 0.4089 0.8682; 0.6436 0.3842 0.6321; 0.6336 0.3857 0.3744; 0.6339 0.4019 0.1197; 0.6824 0.1586 0.8198; 0.5628 0.1615 0.5701; 0.6815 0.1445 0.3358; 0.5635 0.1616 0.0508; 0.3657 0.8645 0.8712; 0.3882 0.8541 0.6266; 0.3611 0.8428 0.3721; 0.3892 0.8546 0.1204; 0.4394 0.6235 0.8354; 0.3205 0.6067 0.5637; 0.4274 0.5948 0.2958; 0.3153 0.5969 0.0631; 0.3776 0.3593 0.8787; 0.3806 0.3493 0.6275; 0.3573 0.3630 0.3754; 0.3700 0.3658 0.1192; 0.4366 0.0892 0.8128; 0.3149 0.0833 0.5639; 0.4285 0.0665 0.3189; 0.3125 0.0858 0.0692; 0.1298 0.8845 0.8615; 0.1283 0.8848 0.6200; 0.1096 0.8955 0.3704; 0.1351 0.8519 0.1262; 0.1014 0.6401 0.8991; 0.0780 0.6374 0.6120; 0.1612 0.6544 0.3267; 0.1113 0.3805 0.8766; 0.1277 0.3809 0.6219; 0.1124 0.3932 0.3769; 0.1228 0.4203 0.1221; 0.1838 0.1541 0.8287; 0.0706 0.1503 0.5734; 0.1858 0.1572 0.3172; 0.0739 0.1814 0.0785"}}, "notes_on_the_results": {"doubts": ["In every method the polar cell lies 25 to 26% of the way from the pure phase to the antipolar phase, so its piezoelectric constants can be far from an undistorted one's.", "In every method the tetragonal cell has distorted with the cell's own period, and only 46 to 72% of the Hf and Zr that could have eight bonds keep them. That can halve its permittivity."]}, "run_times": ["one phase's search with PET-MAD, and its r²SCAN+rVV10 relaxations in our DFT code, 6 runs (94 atoms): 2,193 to 5,837 s each on 8 vCPUs (AMD EPYC, Intel Xeon).", "r²SCAN+rVV10 relaxations and responses to fields and strains, for 3 phases, in our DFT code (94 atoms): 4,837 s on 16 vCPUs (Intel Xeon 6975P-C).", "the phases relaxed again in r²SCAN, in our DFT code, with steps from PET-MAD (94 atoms): 212 s on 8 vCPUs (AMD EPYC).", "r²SCAN relaxations and responses to fields and strains, for 3 phases, in our DFT code (94 atoms): 2,562 s on 16 vCPUs (Intel Xeon 6975P-C).", "the phases relaxed again in PBEsol, in our DFT code, with steps from PET-MAD (94 atoms): 148 s on 8 vCPUs (AMD EPYC).", "PBEsol relaxations and responses to fields and strains, for 3 phases, in our DFT code (94 atoms): 1,957 s on 16 vCPUs (Intel Xeon 6975P-C).", "the phases relaxed again in LDA, in our DFT code, with steps from PET-MAD (94 atoms): 151 s on 8 vCPUs (AMD EPYC).", "LDA relaxations and responses to fields and strains, for 3 phases, in our DFT code (94 atoms): 2,232 s on 16 vCPUs (Intel Xeon).", "HSE06 relaxations and responses to fields and strains, for 3 phases, in our DFT code (94 atoms): 15,584 s on 16 vCPUs (AMD EPYC 9R45)."]}